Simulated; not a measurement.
{"formula": "Sr3B2S6", "space_group": "C2/c", "property": "point defect", "of": {"defect": "S on B's site"}, "method": {"name": "r²SCAN supercell at one k-point, searched from several starting structures in PBEsol, corrected for its size, and set against HSE06's band edges", "program": "VASP 6.6.1, with our DFT code for the band edges and the permittivity, and pydefect 0.10.1 for the correction", "known_error": "This sort of defect wasn't checked systematically, but donors' levels deeper than 0.1 eV were 0.4 eV from measured ones on average, and anion vacancies' 0.6 eV, and localised holes were up to 0.8 eV too deep; formation energies were 0.5 eV off for Schottky and Frenkel pairs, nearly all in halides, and a like calculation of neutral oxygen vacancies was 0.8 eV off."}, "notes": ["Charges from +3 to −3 were calculated, in a supercell of 66 atoms whose images lie 10.2 Å apart. There, at one mean-value k-point, away from Γ, VASP relaxed 27 defect structures with PBEsol, and then, with r²SCAN, the best at each charge that the defect held. A relaxation stops, often at its first step in the second functional, once it is predicted to gain under 4 meV more in the first or 8 meV in the second, and that gain is counted. One that runs out of steps may have up to 50 meV left. The size correction (after Kumagai and Oba) uses a static permittivity of 8.8 to 9.2 by axis.", "The remaining notes are on the crystal's structure and ground state.", "The gap in r²SCAN is typically 20 to 30% too narrow, by our tests."], "caution": "Some of these results are doubtful; see the notes after them.", "values": {"host_band_gap_eV": 3.3, "stable_charges": [1, 0, -1, -3], "transition_levels": [{"charges": "+1/0", "above_valence_band_eV": null, "below_conduction_band_eV": null}, {"charges": "0/-1", "above_valence_band_eV": 1.36, "below_conduction_band_eV": 1.94, "kind": "hole localised at the defect"}, {"charges": "-1/-3", "above_valence_band_eV": 2.7, "below_conduction_band_eV": 0.6}], "formation_energy_with_fermi_level_at_valence_band_top_eV": {"+1": 0.04, "0": 1.14, "-1": 2.5, "-2": 5.35, "-3": 7.89}, "formation_energy_with_fermi_level_in_mid_gap_eV": 0.85, "growth_for_these_energies": {"favours_the_defect": "most", "chemical_potentials_from_elements_at_0_K_eV": {"S": 0.0, "B": -1.49}, "in_equilibrium_with": ["elemental S", "solid SrS from the Materials Project"]}, "opposite_growth": {"chemical_potentials_from_elements_at_0_K_eV": {"S": -0.84, "B": -0.22}, "in_equilibrium_with": ["solid SrS from the Materials Project", "solid B₆S from our own calculations"], "adds_to_formation_energy_eV": 2.1}, "unpaired_electrons": {"+1": 0, "0": 1, "-1": 0, "-3": 0}, "capture_of_a_carrier": {"charge_before": 0, "captures": "electron", "zero_phonon_line_eV": 1.94, "relaxation_energy_eV": 0.82, "mean_phonon_energy_meV": 25, "huang_rhys_factor": 32.5, "classical_barrier_to_nonradiative_capture_eV": 0.39, "emission_peak_if_radiative_eV": 1.13, "emission_width_at_300_K_eV": 0.5}}, "structure": {"cell": {"a": 10.241, "b": 6.646, "c": 15.512, "beta": 102.3}, "sites": [["Sr", "4e", 0, 0.0192, 0.25], ["Sr", "8f", 0.1628, 0.4862, 0.5868], ["B", "8f", 0.1386, 0.3967, 0.8649], ["S", "8f", 0.0744, 0.2027, 0.9294], ["S", "8f", 0.111, 0.3416, 0.3923], ["S", "8f", 0.2218, 0.3069, 0.7801]], "relaxed_in": "r²SCAN", "starting_structure": "a measured one from the Crystallography Open Database"}, "ground_state": {"method": "r²SCAN", "program": "our DFT code", "energy_above_hull_meV_per_atom": 0, "magnetic_order": "none"}, "notes_on_the_results": {"notes": ["Aligned by the mean electrostatic potential, HSE06's valence-band top lies 0.43 eV below r²SCAN's, and its conduction-band bottom 0.20 eV above r²SCAN's, whose gap is 2.67 eV with the supercell's settings. Unless it is said below, a deep level stays put while those edges move, so its depth changes by that edge's shift.", "The level (+1/0) isn't settled, since if the localised hole comes out too deep, it comes out too near the valence band. The crossing (+1/−1) doesn't depend on that, and lies 1.23 eV above the valence-band top. At the level (0/−1) the hole is localised on a single S (one with 4 Sr neighbours). Its energy is taken from the orbital that it empties, in the distorted cell with that orbital filled, since r²SCAN would spread it out, and moves with the valence-band top from r²SCAN to HSE06. The level (−1/−3) takes more than one electron at once (negative U), and there the charge −2 lies 0.16 eV higher.", "At a charge of +1, it has 3 S at 2.05 Å, where B had 3 S at 1.83 Å, and lies 0.7 Å off the site. At a charge of −1, it has 2 S at 2.05 Å, where B had 3 S at 1.83 Å (of which 1 S is now 3.44 Å away), and lies 1.5 Å off the site. At a charge of −3, it has 1 B at 2.04 Å, 1 S at 2.07 Å and 1 Sr at 2.98 Å, where B had 3 S at 1.83 Å (of which 2 S are now 3.12 to 3.68 Å away), and lies 1.9 Å off the site. At a charge of 0 the defect has the localised hole. 65% of its orbital is on one S, with 22% on another S nearby. The first S's 4 bonds to Sr, of 2.89 to 2.97 Å, lengthen by between 0.08 and 0.18 Å.", "At a charge of 0 the defect can capture an electron from the conduction-band bottom, which frees 1.94 eV. The atoms then move, by 4.3 amu^½ Å in mass-weighted distance, and give 0.82 eV to phonons, so the emission peaks at 1.13 eV. Of that relaxation, 0.20 eV is the correction for the cell's size, mostly for the ions' polarisation beyond it. The motion and its forces are only those within the cell. By the forces that set off that motion, the phonons' mean energy is 25 meV, and so the Huang–Rhys factor is 32. That makes the band 0.34 eV wide at half its height in the cold, and 0.50 eV at 300 K. The two states' parabolas cross 0.39 eV up, which is the classical barrier to capture without light. Any error in HSE06's gap passes into these energies. Stiff modes rule the phonons' mean energy, so the Huang–Rhys factor is a lower bound. The electron is taken from its band's edge, though by this method it first traps itself in this crystal, by perhaps 0.20 eV, which would lower the zero-phonon line by as much. In our tests in GaN, this method's emission peaks were 0.15 to 0.9 eV too low.", "By this method a hole also traps itself in the perfect crystal, by 0.27 eV, so no more than the rest of its depth binds it to the defect.", "These numbers aren't settled, and are only for information. Counted from the valence-band top, the runs put the level (+1/0) at 1.10 eV.", "With the Fermi level less than 0.80 eV below the conduction-band bottom its energy is below zero, so it would form until it had pushed the Fermi level back.", "The charge 0 is stable by only 0.13 eV, which is within this method's error, so it may not be stable at all. Only the nearest neighbours are listed, so longer bonds may be left out. HSE06 often makes so wide a gap too narrow, by a few tenths of an eV or, in the widest, by over 2 eV, so levels may lie further from one edge or both than is given, and one just inside the true gap may be missed. The edges' error also passes into the formation energies of charged states, and of those with a shallow or localised carrier."]}, "run_times": {"this_property": ["Our DFT code, r²SCAN single point (22 atoms, 24 k-points): 12 s on 4 vCPUs (AMD EPYC).", "Our DFT code, HSE06 single point with band energies (22 atoms, 30 k-points, bands at 4 k-points): 2.3 min on 32 vCPUs (AMD EPYC).", "Our DFT code, r²SCAN single point with band energies (22 atoms, 36 k-points, bands at 4 k-points): 18 s on 4 vCPUs (AMD EPYC).", "Our DFT code, r²SCAN DFPT Γ-point phonons, permittivity and Born charges with their ground state (22 atoms, 32 k-points, further k-points of its own for the field's response): 81 s on 16 vCPUs (AMD EPYC).", "pydefect, finite-size charge corrections, 34 runs: 2 to 4 s each on 4 vCPUs (AMD EPYC), summing to 82 s.", "Its runs, timed or not, include those on the perfect crystal, and any on an element, but not those behind its hull of competing phases."]}}